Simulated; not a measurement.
{"formula": "Ba2GaSiP", "space_group": "P2_1/m", "property": "orbital make-up of the electronic states", "method": {"name": "r²SCAN+rVV10, with Löwdin's projections of the states", "program": "our DFT code", "known_error": "In our tests on 61 crystals, our DFT code and VASP agreed within 0.05 eV on a centre and 1 point on a share nine times in ten, but another choice of orbitals often changes a share by 10 to 60% of itself, and typically moves a centre by 0.1 eV, or by 0.3 for an early metal's d and 0.7 for a metal's p."}, "notes": ["Our DFT code projects the states on free atoms' orbitals, made orthogonal by Löwdin's method, and our own script averages over energy, so counts and shares are approximate.", "A shell's centre is the mean energy of the middle 80% of its filled states, over all its element's atoms, and its marks are the means around their 10% and 90% points. Its count includes its share of the bonds, so a formally empty shell has one too.", "Energies are from the valence-band top, and states are counted down to −17 eV. A shell may have gaps between its marks, so its centre is a mean and needn't be a level. Weight in a distant band can pull a mark far out, and the centre too.", "The shares of the highest filled and the lowest empty state are means over any states that are degenerate with them. Those within 0.3 eV can differ, since a flatter band nearby can outweigh that state.", "The rest of the states lies in shells that aren't named, such as most elements' outer s, or in no orbital, as between the atoms. Most metals' empty p shells aren't projected on, so their neighbours' counts and shares take in part of that weight.", "The empty d shell of Ba is projected on for the shares, and not for the counts.", "The d shell of Ba is wide enough to take in part of the neighbours' states, so its weight in the filled states can be too high.", "These states are calculated without spin–orbit coupling, which would split Ba 5p."], "caution": "The crystal's structure or ground state is in some doubt; see the notes after the results.", "values": {"filled_shells": {"Ba 5p": {"electrons_per_atom": 6.0, "centre_eV": -13.45, "lower_mark_eV": -13.8, "upper_mark_eV": -12.8}, "Ga 4s": {"electrons_per_atom": 1.2, "centre_eV": -6.89, "lower_mark_eV": -9.9, "upper_mark_eV": -3.8}, "Ga 4p": {"electrons_per_atom": 2.3, "centre_eV": null, "lower_mark_eV": null, "upper_mark_eV": -1.0}, "Si 3p": {"electrons_per_atom": 3.5, "centre_eV": -1.48, "lower_mark_eV": -4.8, "upper_mark_eV": -0.5}, "P 3p": {"electrons_per_atom": 4.6, "centre_eV": -1.84, "lower_mark_eV": -4.8, "upper_mark_eV": -0.6}}, "shares_within_0.3_eV_of_the_valence_band_top_percent": {"P 3p": 45, "Si 3p": 33, "Ba 5d": 9, "Ga 4p": 9, "the rest": 4}, "shares_within_0.3_eV_of_the_conduction_band_bottom_percent": {"Ba 5d": 48, "Ga 4p": 30, "P 3p": 9, "Si 3p": 8, "the rest": 5}, "shares_of_the_highest_filled_state_percent": {"P 3p": 47, "Si 3p": 36, "Ga 4p": 10, "Ba 5d": 4, "the rest": 3}, "shares_of_the_lowest_empty_state_percent": {"Ba 5d": 53, "Ga 4p": 32, "P 3p": 7, "Si 3p": 2, "Ga 4s": 1, "the rest": 5}}, "structure": {"cell": {"a": 7.799, "b": 4.313, "c": 9.863, "beta": 107.32}, "sites": [["Ba", "2e", 0.1968, 0.25, 0.4087], ["Ba", "2e", 0.2316, 0.25, 0.9568], ["Ga", "2e", 0.5155, 0.25, 0.7391], ["Si", "2e", 0.6541, 0.25, 0.2982], ["P", "2e", 0.8226, 0.25, 0.8246]], "relaxed_in": "r²SCAN+rVV10", "starting_structure": "a calculated one from the Alexandria database"}, "ground_state": {"method": "r²SCAN+rVV10", "program": "our DFT code", "energy_above_hull_meV_per_atom": 96, "magnetic_order": "none"}, "notes_on_the_results": {"notes": ["Part of Ga 4p lies far down, among the s bands, which pull its lower mark down to −9.5 eV, and can pull its centre too, which comes out at −3.51 eV, so neither is given as a value.", "The highest energy at which Ba 5p holds most of the states is −13.11 eV, and the next band begins 3.00 eV above that.", "The remaining notes are on the crystal's structure and ground state.", "In r²SCAN+rVV10, a gap as narrow as this crystal's is often half the real one, or less."]}, "run_times": {"this_property": ["Our DFT code, r²SCAN+rVV10 single point with density of states, 2 runs (10 atoms, 84 k-points, 624-point k-mesh for the density of states): 31 to 39 s each on 16 vCPUs (AMD EPYC).", "Of these, the runs added for the analysis of the shells (methods run: r²SCAN+rVV10) used 10 vCPU-minutes.", "Of these, the runs added for the analysis of the band edges (methods run: r²SCAN+rVV10) used 8.3 vCPU-minutes.", "A calculation may also rest on runs that weren't added for it."]}}